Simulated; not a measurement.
{"formula": "ScRhP", "space_group": "Pnma", "property": "Bader charges", "method": {"name": "r²SCAN, with Bader's analysis of the density", "program": "our DFT code", "known_error": "In our tests on over 100 crystals, our DFT code's and VASP's mean charges of an element differed by 0.01 e in the median, and by about 0.3 e at most, in perchlorates, where our DFT code's match a calculation with all the electrons."}, "notes": ["A Bader charge is not an oxidation state: in a salt it's usually smaller, and in an alloy it also counts how the atoms share the space.", "Our own script averages the atoms' charges, and gives any maximum of the density on a bond between two like atoms of a non-metal or metalloid to those atoms.", "Electrons between the atoms, as in an electride, count as an atom's unless the density has a maximum there."], "values": {"mean_charges_e": {"Sc": 1.6, "Rh": -0.64, "P": -0.96}, "mean_basin_volumes_Å3": {"Sc": 10.2, "Rh": 17.7, "P": 17.3}}, "structure": {"cell": {"a": 6.426, "b": 3.855, "c": 7.308}, "sites": [["Sc", "4c", 0.0272, 0.25, 0.1809], ["Rh", "4c", 0.1526, 0.25, 0.5609], ["P", "4c", 0.269, 0.25, 0.8785]], "relaxed_in": "r²SCAN", "starting_structure": "a calculated one, made by putting other elements into a structure from the Materials Project or the Crystallography Open Database and relaxing it with the learned potential PET-OMat"}, "ground_state": {"method": "r²SCAN", "program": "our DFT code", "energy_above_hull_meV_per_atom": 0, "magnetic_order": "none"}, "run_times": {"this_property": ["Our DFT code, r²SCAN single point with Bader charges (12 atoms, 500 k-points): 12 s on 16 vCPUs (AMD EPYC)."]}}